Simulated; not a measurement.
{"material": "amorphous C₇₃H₁₄Si₁₃ at 2.051 g/cm³", "nominal_atomic_percent": {"C": 73.0, "H": 14.0, "Si": 13.0}, "how_its_cells_were_made": "Learned potentials (NEPs) cooled 6 melts of about 114 atoms (starting temperature 4000 K) at 35 to 140 K/ps, at the stated density. Of several coolings of each, the amorphous one of lowest energy was annealed by the learned potential PET-MAD. The amorphous ones were 5 from NEP89. VASP, in r²SCAN+rVV10 without spin, then relaxed each glass's atoms at 0 K. Springs hindered gas molecules from forming while it was hot. The density is an input. So fast a quench leaves far more dangling bonds than a real film has, and the composition may really crystallise or unmix.", "remarks": ["Some of these results are doubtful; see the notes after them."], "cell": "Number 4 of 5. One cell's values scatter about the glass's.", "atoms_in_the_cell": {"C": 84, "H": 16, "Si": 15}, "structure": {"method": "A learned potential's quench, last relaxed in r²SCAN+rVV10 by our DFT code.", "cubic_cell_side_angstrom": 10.54, "positions_angstrom": {"C": [[7.78, 3.84, 3.81], [1.3, 4.0, 6.8], [4.15, 5.42, 3.02], [4.86, 10.48, 2.49], [1.02, 7.34, 3.34], [4.38, 5.17, 4.35], [2.82, 1.56, 7.5], [1.44, 6.73, 0.97], [3.28, 2.65, 8.29], [2.01, 9.8, 7.82], [7.47, 1.32, 7.69], [3.62, 2.43, 1.85], [1.39, 8.83, 8.66], [10.02, 5.25, 5.86], [2.09, 0.6, 8.27], [0.15, 1.74, 1.22], [9.69, 6.58, 6.47], [9.05, 8.46, 2.37], [10.3, 0.3, 6.02], [1.41, 3.37, 5.58], [2.81, 1.36, 6.05], [8.99, 4.03, 0.68], [0.17, 7.68, 5.78], [0.53, 2.69, 0.29], [8.54, 8.71, 4.82], [5.7, 7.7, 10.52], [10.46, 2.81, 2.25], [2.69, 6.7, 4.91], [6.8, 9.03, 3.27], [10.42, 8.14, 10.5], [0.88, 2.89, 3.38], [0.08, 7.78, 4.27], [5.88, 9.82, 9.55], [3.76, 5.56, 6.75], [1.39, 0.94, 9.45], [0.03, 6.1, 7.77], [5.51, 4.38, 4.7], [2.51, 9.49, 6.52], [7.32, 2.32, 5.58], [4.59, 4.49, 7.1], [4.5, 3.65, 8.37], [8.74, 4.78, 3.88], [5.43, 9.48, 3.21], [6.45, 3.01, 6.43], [9.06, 0.92, 5.61], [0.67, 7.37, 1.99], [2.26, 6.73, 3.61], [3.06, 6.15, 2.59], [3.14, 6.7, 7.56], [3.65, 5.81, 5.34], [3.52, 10.23, 4.36], [6.58, 2.41, 7.71], [8.25, 6.91, 6.7], [8.72, 4.31, 9.75], [5.33, 8.41, 9.41], [0.47, 3.64, 4.53], [0.69, 9.2, 9.83], [2.89, 10.51, 5.63], [8.85, 1.33, 4.19], [2.45, 3.03, 9.34], [4.59, 9.21, 4.4], [9.4, 8.32, 3.77], [2.72, 6.24, 1.2], [0.19, 0.4, 0.98], [2.04, 2.19, 3.7], [9.96, 4.56, 4.66], [0.31, 4.92, 6.91], [6.36, 4.1, 3.61], [10.12, 8.07, 1.47], [7.91, 2.51, 4.36], [3.07, 1.66, 2.82], [5.56, 4.02, 6.09], [2.31, 2.33, 5.15], [10.49, 3.83, 1.06], [1.37, 2.31, 9.8], [7.69, 8.94, 2.16], [0.7, 6.79, 10.27], [3.61, 5.76, 0.15], [4.32, 3.22, 1.11], [0.7, 10.54, 10.26], [3.72, 0.44, 3.2], [7.19, 8.9, 4.63], [8.01, 1.34, 6.35], [5.85, 3.04, 8.79]], "H": [[0.52, 0.35, 5.24], [0.5, 4.75, 1.2], [8.44, 5.81, 3.68], [8.44, 3.13, 1.0], [5.77, 2.42, 9.69], [9.8, 1.48, 3.71], [4.22, 8.17, 4.41], [5.15, 0.0, 9.94], [0.12, 0.7, 6.96], [5.29, 0.44, 1.63], [8.6, 4.85, 1.3], [2.03, 3.93, 7.57], [9.48, 2.84, 2.67], [10.42, 10.2, 1.71], [8.33, 0.53, 3.64], [9.07, 3.47, 9.12]], "Si": [[8.67, 7.88, 9.82], [9.71, 5.87, 9.42], [4.91, 7.62, 7.69], [9.67, 9.12, 6.24], [2.03, 7.72, 6.22], [6.65, 10.25, 7.9], [5.41, 4.52, 2.05], [6.9, 4.64, 9.24], [6.99, 8.91, 0.43], [1.56, 6.96, 8.6], [5.77, 9.17, 5.93], [3.64, 4.14, 10.05], [5.48, 5.92, 0.21], [8.17, 8.5, 7.75], [6.82, 6.15, 7.43]]}}, "density": {"method": "It's an input.", "g_per_cm3": 2.05}, "pressure": {"method": "The static pressure at that density, in r²SCAN+rVV10 by our DFT code.", "known_error": "It was within 1.5 GPa of VASP's in 19 films. It depends on the quench, and isn't a prediction of a deposited film's stress.", "gpa": 3.9}, "thermal_conductivity": {"method": "Calculated by the harmonic theory of Allen and Feldman, in r²SCAN+rVV10 without spin, by our plane-wave PAW DFT code. That relaxed the cell's atoms again at its volume, to 0.003 eV/Å, and found its force constants by perturbation theory, at 500 eV and the k-point (¼, ¼, ¼). They were interpolated to 4×4×4 wavevectors. The long-ranged forces of the Born charges are left out in this cell, where the filled and empty levels at that k-point, which may be a defect's, lie within 0.5 eV, and the levels there are smeared by 0.05 eV. A mode's diffusivity sums its couplings to the others by the heat flux, and we gave that sum's delta function a Gaussian's standard deviation of 2.2 meV, which is four spacings of the lower half of the modes. The modes have Bose–Einstein statistics, and the structure is frozen at every temperature. Anharmonicity, the long free paths of sound waves, any electrons' heat and a film's interfaces are left out.", "known_error": "It failed its check, and can read far too low. For 17 films of silicon nitride, silicon and carbon at room temperature, it gave a median 0.7 of the measured value, and 0.4 to 1.0 for eight in ten. It told them apart no better than one constant does. Hydrogenated silicon came out at a third of the measured value, and a bulk diamond-like carbon at under a tenth. Three carbon films read 0.8 to 1.5 at room temperature, and 0.4 to 0.9 at 100 K.", "at_300_k_w_per_m_k": 1.01, "along_x_y_and_z_at_300_k_w_per_m_k": [0.976, 0.834, 1.21], "by_temperature_w_per_m_k": {"100 K": 0.368, "150 K": 0.582, "200 K": 0.758, "250 K": 0.898, "300 K": 1.01, "400 K": 1.16, "500 K": 1.26, "600 K": 1.33}}, "notes_on_the_results": {"remarks": ["1 of the 6 melts ended with crystallites or stacked layers, and is left out."]}, "run_times": ["r²SCAN+rVV10 relaxation, perturbation theory and Allen–Feldman sums in our DFT code (115 atoms): 593 s on 16 vCPUs (AMD EPYC)."]}